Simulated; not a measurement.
{"formula": "TiS2", "space_group": "R-3m", "property": "point defect", "of": {"defect": "S vacancy"}, "method": {"name": "HSE06 supercell at one k-point, with the atoms held where r²SCAN+rVV10 left them after a search in PBEsol, and corrected for its size", "program": "VASP 6.6.1, with our DFT code for the band gap and the permittivities, and pydefect 0.10.1 for the correction", "known_error": "Seven anion vacancies' levels were 0.5 eV from measured ones on average."}, "notes": ["Charges from +2 to 0 were calculated, in a supercell of 48 atoms whose images lie 10.1 Å apart. There, at one mean-value k-point, away from Γ, VASP relaxed five defect structures with PBEsol, and then, with r²SCAN+rVV10, the best at each charge that the defect held. A relaxation stops, often at its first step in the second functional, once it is predicted to gain under 4 meV more in the first or 8 meV in the second, and that gain is counted. One that runs out of steps may have up to 50 meV left. The size correction (after Kumagai and Oba) uses a static permittivity of 6 to 130 by axis.", "A shallow level's depth isn't the hybrid's own, since the model takes its mass and permittivity from the study in r²SCAN."], "caution": "Some of these results are doubtful; see the notes after them.", "values": {"host_band_gap_eV": 0.66, "stable_charges": [2, 1, 0], "further_charges_may_be_stable": true, "transition_levels": [{"charges": "+2/+1", "above_valence_band_eV": 0.64, "below_conduction_band_eV": 0.02, "kind": "shallow donor"}, {"charges": "+1/0", "above_valence_band_eV": 0.66, "below_conduction_band_eV": 0.0, "kind": "shallow donor"}]}, "structure": {"cell": {"a": 3.41, "c": 18.91}, "sites": [["Ti", "3a", 0, 0, 0], ["S", "6c", 0, 0, 0.4076]], "relaxed_in": "r²SCAN+rVV10", "starting_structure": "a calculated one from the Materials Project"}, "ground_state": {"method": "r²SCAN+rVV10", "program": "our DFT code", "energy_above_hull_meV_per_atom": 27, "magnetic_order": "none"}, "notes_on_the_results": {"notes": ["VASP then ran HSE06 on two of the defect's structures and on the perfect cell, with the atoms held. Those are the states that were stable in r²SCAN or might become so, and the hybrid hasn't tested any other charge. The valence-band top is the perfect cell's highest level, moved by r²SCAN's step from its k-point to the true top, and the gap of 0.7 eV is HSE06's by our DFT code.", "As the Fermi level rises through the gap, the defect's charge goes from +2 to +1, then 0. (+2/+1) is shallow: no deeper state of its electron was found, and a hydrogen-like model with a calculated band mass of 0.65 free-electron masses binds it by roughly 0.016 eV. (+1/0) is shallow: no deeper state of its electron was found, and a hydrogen-like model with a calculated band mass of 0.65 free-electron masses binds it by under 0.01 eV. No negative state was found to be stable in the gap.", "Counting from the valence-band top, the study from r²SCAN+rVV10's energies, in the same gap, has (+2/+1) shallow, about 0.016 eV from the conduction-band bottom by a hydrogen-like model; (+1/0) shallow, under 0.01 eV from the conduction-band bottom by a hydrogen-like model.", "At a charge of +2, its 3 nearest Ti (at first 2.42 Å away) move about 0.35 Å outwards.", "In HSE06 some of the charge is in a band at a charge of +1, so that state is left out.", "No run was made at a negative charge, since the search stops where PBEsol shows no level of the defect's own for more electrons, so such a state isn't ruled out.", "These further numbers aren't settled. A state at a charge of +1 isn't counted, since some of the charge is in a band. If it is counted, then by HSE06's own states, at +2 and +1, (+2/+1) lies 0.06 eV inside the conduction band. The energy of so spread an electron depends on the cell. At its one k-point, the perfect crystal's lowest empty level lies 0.21 eV above the conduction-band bottom, and the electron gains up to 0.13 eV by exchange with itself.", "The remaining notes are on the crystal's structure and ground state.", "The crystal's relaxation moved far from the starting structure.", "The crystal lies 27 meV per atom above another structure of this formula, one from the Materials Project in space group P-3m1.", "In r²SCAN+rVV10, a gap as narrow as this crystal's is often half the real one, or less."]}, "run_times": {"this_property": ["Our DFT code, r²SCAN single point, 2 runs (3 atoms): 5 s (196 k-points) and 6 s (722 k-points) on 4 vCPUs (AMD EPYC).", "Our DFT code, r²SCAN single point with band energies, 3 runs (3 atoms, 432 k-points): from 5 s (bands at 8 k-points) to 7 s (bands at 214 k-points) on 4 vCPUs (AMD EPYC), summing to 17 s.", "Our DFT code, HSE06 single point with band energies (3 atoms, 256 k-points, bands at 1 k-point): 15 s on 16 vCPUs (AMD EPYC).", "Our DFT code, HSE06 single point (3 atoms, 256 k-points): 9 s on 16 vCPUs (AMD EPYC).", "Our DFT code, r²SCAN DFPT Γ-point phonons, permittivity and Born charges with their ground state (3 atoms, 722 k-points, 3,136-point k-mesh for the density and further k-points of its own for the field's response): 26 s on 16 vCPUs (AMD EPYC).", "pydefect, finite-size charge corrections, 6 runs: 2 to 3 s each on 4 vCPUs (AMD EPYC), summing to 16 s.", "Its runs, timed or not, include those on the perfect crystal, and the semilocal search for the defect's structures."]}}